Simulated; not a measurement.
{"formula": "Hf2MoGa5", "space_group": "I4/mmm", "property": "Bader charges", "method": {"name": "r²SCAN, with Bader's analysis of the density", "program": "our DFT code", "known_error": "In our tests on over 100 crystals, our DFT code's and VASP's mean charges of an element differed by 0.01 e in the median, and by about 0.3 e at most, in perchlorates, where our DFT code's match a calculation with all the electrons."}, "notes": ["Sites are numbered by element in the order of the structure's list, and are given only where an element's atoms differ by 0.05 e or more.", "A Bader charge is not an oxidation state: in a salt it's usually smaller, and in an alloy it also counts how the atoms share the space.", "Our own script averages the atoms' charges, and gives any maximum of the density on a bond between two like atoms of a non-metal or metalloid to those atoms.", "Electrons between the atoms, as in an electride, count as an atom's unless the density has a maximum there.", "The values leave out spin–orbit coupling."], "structure": {"cell": {"a": 5.718, "c": 8.106}, "sites": [["Hf", "4c", 0, 0.5, 0], ["Mo", "2a", 0, 0, 0], ["Ga", "2b", 0, 0, 0.5], ["Ga", "8f", 0.25, 0.25, 0.25]], "relaxed_in": "r²SCAN", "starting_structure": "a calculated one from the Alexandria database"}, "values": {"mean_charges_e": {"Hf": 1.31, "Mo": -0.21, "Ga": -0.48}, "charges_of_unlike_sites_e": {"Ga1": -0.43, "Ga2": -0.5}, "mean_basin_volumes_Å3": {"Hf": 14.3, "Mo": 18.5, "Ga": 17.1}}, "ground_state": {"method": "r²SCAN", "program": "our DFT code", "energy_above_hull_meV_per_atom": 92, "magnetic_order": "none"}, "run_times": {"this_property": ["Our DFT code, r²SCAN single point with Bader charges (8 atoms, 9×9×9 k-mesh): 27 s on 4 vCPUs (AMD EPYC)."]}}